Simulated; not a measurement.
{"formula": "Cu2Ge3Te4", "space_group": "C2/m", "property": "relaxed structure and formation energy", "method": {"name": "r²SCAN+rVV10", "program": "dft"}, "notes": ["A learned potential took the relaxation's first steps, and DFT finished it. No distortion of lower symmetry was looked for, except any that an order of spins or orbitals brings, so the crystal may be unstable against one.", "The values with spin–orbit coupling rest on a further run, with no atom moved. All the others leave it out.", "The hull is built from a list of measured and predicted phases of these elements, in the same method. Most of those were relaxed by a learned potential and then loosely by DFT, which in a few left the potential's cell as it was.", "In our tests the cohesive energies of 22 transition metals missed by 0.4 eV per atom on average, and a compound carries its elements' errors in proportion.", "A label such as Ge1 counts that element's sites, in the structure's order.", "The formation energy is relative to fcc Cu, diamond Ge and trigonal Te.", "Our list of phases has no other structure of this formula, so none was compared.", "r²SCAN+rVV10 puts Cu's and Ag's filled d levels too high, so such a compound's gap is typically 0.6 to 1.1 eV too narrow, and can close."], "caution": "Some of these results are doubtful; see the notes after them.", "structure": {"cell": {"a": 13.747, "b": 4.232, "c": 9.433, "beta": 127.75}, "sites": [["Cu", "4i", 0.3038, 0, 0.5918], ["Ge", "2a", 0, 0, 0], ["Ge", "4i", 0.3741, 0, 0.2357], ["Te", "4i", 0.0662, 0, 0.36], ["Te", "4i", 0.3167, 0, 0.8966]], "relaxed_in": "r²SCAN+rVV10", "before_relaxation": {"source": "a calculated one from the Alexandria database", "space_group": "C2/m", "cell": {"a": 13.968, "b": 4.282, "c": 9.688, "beta": 128.25}, "sites": [["Cu", "4i", 0.3042, 0, 0.5937], ["Ge", "2a", 0, 0, 0], ["Ge", "4i", 0.374, 0, 0.2281], ["Te", "4i", 0.066, 0, 0.3565], ["Te", "4i", 0.315, 0, 0.8932]]}}, "values": {"formation_energy_eV_per_atom": 0.035, "energy_above_hull_meV_per_atom": 125, "cohesive_energy_eV_per_atom": 3.35, "band_gap_eV": 0.25, "gap_is_direct": false, "least_direct_gap_eV": 0.56, "density_g_per_cm3": 6.55, "volume_Å3_per_atom": 24.11, "magnetic_order": "none", "formation_energy_with_spin_orbit_eV_per_atom": 0.043, "band_gap_with_spin_orbit_eV": 0.24, "least_direct_gap_with_spin_orbit_eV": 0.55, "dimensions_of_bonding": 3, "is_polar": false, "nearest_neighbours_Å": {"Cu–Cu": 2.55, "Cu–Te": 2.59, "Ge–Te": 2.79}, "neighbours": {"Cu": "2 Cu at 2.55 Å and 4 Te (1 at 2.59, 2 at 2.62 and 1 at 2.77 Å) [CuTe₄, with angles of 97, 102, 108 and 121°]", "Ge1": "6 Te (2 at 2.93 and 4 at 2.96 Å) [GeTe₆ octahedron]", "Ge2": "5 Te (1 at 2.79, 2 at 2.98 and 2 at 3.01 Å) [GeTe₅ square pyramid]", "Te1": "3 Cu (1 at 2.59 and 2 at 2.62 Å) and 3 Ge (1 at 2.93 and 2 at 3.01 Å)", "Te2": "1 Cu at 2.77 Å and 5 Ge (1 at 2.79, 2 at 2.96 and 2 at 2.98 Å)"}, "shortest_distances_of_other_pairs_Å": {"Cu–Ge": 3.66, "Ge–Ge": 3.96}, "lowest_mixture_of_other_formulas": [{"formula": "Cu3GeTe4", "space_group": "I-42m", "share_of_atoms": 0.593, "formation_energy_eV_per_atom": -0.117, "structure_is_by_analogy": true}, {"formula": "GeTe", "space_group": "R-3m", "share_of_atoms": 0.296, "formation_energy_eV_per_atom": -0.069, "structure_is_from": "Alexandria"}, {"formula": "Ge", "share_of_atoms": 0.111}], "energy_above_that_mixture_meV_per_atom": 125}, "notes_on_the_results": {"notes": ["With a gap as narrow as this crystal's, r²SCAN+rVV10 can put the wrong valley lowest, as it does in Ge.", "Through its 4 Te, Cu shares edges with 2 Cu and 3 Ge, and corners with 2 Cu (Cu–Te–Cu 108°) and 8 Ge. Through its 6 Te, Ge1 shares edges with 4 Cu and 8 Ge, and corners with 2 Cu and 4 Ge (Ge–Te–Ge 176°). Through its 5 Te, Ge2 shares edges with 1 Cu and 7 Ge, and corners with 7 Cu and 2 Ge (Ge–Te–Ge 176°).", "No moments survive from a start with parallel spins.", "The band gap is indirect, from a point near k = (0.03, 0.16, −0.02) to the zone-boundary point k = (0.5, 0.5, 0). The least direct gap lies at a point near k = (1, 0.48, −0.5). Here k is in the reciprocal axes of the conventional cell."], "on_the_method": {"known_error": "On compounds with a large volume per atom in our tests, it missed measured formation enthalpies by 0.06 eV per atom and volumes by 1.7% on average. Its competing phases and elements may have used any of our builds. Put on one zero, their energies agreed within 0.13 meV per atom in nine of ten, but about one magnetic run in fifty ended in another state."}}, "run_times": {"relaxation_and_ground_state": ["The learned potential PET-MAD, first guess at the structure, which DFT may not use (9 atoms): 9 s on 4 vCPUs (AMD EPYC).", "r²SCAN+rVV10 single point, 3 runs (9 atoms): from 11 s (60 k-points) to 24 s (192 k-points) on 4 vCPUs (AMD EPYC), summing to 54 s.", "r²SCAN+rVV10 single point (9 atoms, 200 k-points): 9 s on 16 vCPUs (AMD EPYC).", "r²SCAN+rVV10 relaxation (9 atoms, 81 k-points, 7 steps): 11 s on 16 vCPUs (AMD EPYC).", "r²SCAN+rVV10 single point with band energies, 4 runs (9 atoms, 120 k-points): from 9 s (bands at 45 k-points) to 13 s (bands at 170 k-points) on 16 vCPUs (AMD EPYC), summing to 42 s.", "r²SCAN+rVV10 single point with band energies (9 atoms, 120 k-points, bands at 30 k-points): 20 s on 4 vCPUs (AMD EPYC).", "r²SCAN+rVV10+SOC single point with band energies (9 atoms, 60 k-points, bands at 11 k-points): 12 s on 16 vCPUs (AMD EPYC).", "Together these used 25 vCPU-minutes."]}}